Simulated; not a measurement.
{"formula": "Ba3Ho2P4S16", "space_group": "Pbcn", "property": "the gap in a hybrid made for molecules, with unscreened exchange at long range", "method": {"name": "a long-range corrected hybrid, starting from the crystal as relaxed in r²SCAN", "program": "dft", "settings": {"hybrid": "CAM-B3LYP"}, "run_in": "CAM-B3LYP", "as_run": ["The DFT code calculated the crystal as relaxed in r²SCAN, with no atom moved, in CAM-B3LYP, which has 19% exact exchange at short range and 65% at long range, with parameters fitted to molecules."], "in_general": "CAM-B3LYP (Yanai et al., 2004) and LC-ωPBE (Vydrov and Scuseria, 2006) lack a crystal's screening. Spin–orbit coupling and zero-point motion are left out. Allowing for those, in our tests CAM-B3LYP's gaps were 1 to 3 eV too wide in semiconductors and main-group oxides, and LC-ωPBE's 4 to 5, reaching 5 and 7 with partly filled d shells. CAM-B3LYP was within about 1 eV in alkali halides and alkaline-earth fluorides. The DFT code gives the levels and the moments. Our own scripts find the band edges, taking levels between the k-mesh's points from a like hybrid of shorter range.", "caveats": ["The 4f electrons of Ho are held in the core, so these bands lack their levels, some of which may really lie inside a gap.", "Our PAW files hold the 4f electrons of Ho in the core, as those of a trivalent ion, so its 4f moments and levels are left out unless a method treats that shell by name."]}, "notes": ["The DFT code calculated the crystal as relaxed in r²SCAN, with no atom moved, in CAM-B3LYP, which has 19% exact exchange at short range and 65% at long range, with parameters fitted to molecules.", "The 4f electrons of Ho are held in the core, so these bands lack their levels, some of which may really lie inside a gap."], "values": {"band_gap_by_CAM-B3LYP_in_eV": 6.33}, "structure": {"cell": {"a": 19.261, "b": 10.336, "c": 12.676}, "sites": [["Ba", "4c", 0, 0.1171, 0.25], ["Ba", "8d", 0.227, 0.2104, 0.6085], ["Ho", "8d", 0.0732, 0.3721, 0.8874], ["P", "8d", 0.1023, 0.4952, 0.1399], ["P", "8d", 0.131, 0.0638, 0.9514], ["S", "8d", 0.0163, 0.388, 0.0988], ["S", "8d", 0.0321, 0.1209, 0.915], ["S", "8d", 0.0683, 0.3207, 0.6701], ["S", "8d", 0.1471, 0.0705, 0.1123], ["S", "8d", 0.15, 0.1142, 0.3939], ["S", "8d", 0.1515, 0.434, 0.2697], ["S", "8d", 0.1669, 0.4951, 0.514], ["S", "8d", 0.1912, 0.2097, 0.8857]], "relaxed_in": "r²SCAN", "starting_structure": "a measured one from the Crystallography Open Database"}, "notes_on_the_results": {"notes": ["Band gap (CAM-B3LYP): 6.33 eV, indirect, from Γ to a point near k = (0.02, 0.27, 0.26). At their nearest, the two edges' k-points lie 0.21 Å⁻¹ apart. The least direct gap is 6.35 eV, at a point near k = (0, 0, 0.17). r²SCAN's own gap is 2.74 eV, and its least direct gap is 2.76 eV. Here k is in the reciprocal axes of the conventional cell."]}, "run_times": {"this_calculation": ["CAM-B3LYP single point (100 atoms, 2 k-points): 13 min on 32 vCPUs (AMD EPYC).", "The DFT code, double-range-separated hybrid single point with band energies (100 atoms, 2 k-points, bands at 2 k-points): 70 min on 32 vCPUs (AMD EPYC).", "Together these used 44 vCPU-hours."]}}